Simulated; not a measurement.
{"formula": "Cs2UI5Cl", "space_group": "I4mm", "property": "Bader charges", "method": {"name": "r²SCAN+U (U = 1 eV on uranium), with Bader's analysis of the density", "program": "our DFT code", "known_error": "In our tests on over 100 crystals, our DFT code's and VASP's mean charges of an element differed by 0.01 e in the median, and by about 0.3 e at most, in perchlorates, where our DFT code's match a calculation with all the electrons."}, "notes": ["Sites are numbered by element in the order of the structure's list, and are given only where an element's atoms differ by 0.05 e or more.", "A Bader charge is not an oxidation state: in a salt it's usually smaller, and in an alloy it also counts how the atoms share the space.", "Our own script averages the atoms' charges, and gives any maximum of the density on a bond between two like atoms of a non-metal or metalloid to those atoms.", "The values leave out spin–orbit coupling.", "The remaining notes are on the crystal's structure and ground state.", "The ground state's moments on uranium are the spins alone, without the orbital moments that spin–orbit coupling brings. The real moments on uranium, and their order, may be quite different, or they may vanish.", "In our tests on UO₂, CeO₂ and CeF₃, the gap in r²SCAN+U was about 1 to 3 eV too narrow (against the measured gaps in Chen and Kaltsoyannis, J. Phys. Chem. C 126, 11426, 2022; Lukens et al., Chemical Science, 2023; and Itoh et al., Journal of Luminescence, 2009).", "With spin–orbit coupling a gap in r²SCAN+U is usually too narrow, so it needn't be nearer the real one than the gap without.", "r²SCAN+U can choose the wrong magnetic order, or give one to a crystal that really has none."], "caution": "The crystal's structure or ground state is in some doubt; see the notes after the results.", "values": {"mean_charges_e": {"Cs": 0.87, "U": 2.1, "I": -0.63, "Cl": -0.68}, "charges_of_unlike_sites_e": {"I1": -0.6, "I2": -0.64}, "mean_basin_volumes_Å3": {"Cs": 44.0, "U": 21.1, "I": 54.2, "Cl": 39.7}}, "structure": {"cell": {"a": 8.584, "c": 11.525}, "sites": [["Cs", "4b", 0, 0.5, 0], ["U", "2a", 0, 0, 0.2454], ["I", "2a", 0, 0, 0.5054], ["I", "8c", 0.2502, 0.2502, 0.2508], ["Cl", "2a", 0, 0, 0.0218]], "relaxed_in": "r²SCAN+U (U = 1 eV on uranium)", "starting_structure": "a calculated one from the Alexandria database"}, "ground_state": {"method": "r²SCAN+U", "program": "our DFT code", "energy_above_hull_meV_per_atom": 5, "magnetic_order": "antiferromagnetic", "kind_of_order_is_decided_in_this_method": false}, "notes_on_the_results": {"notes": ["The remaining notes are on the crystal's structure and ground state.", "The magnetic order is undecided, since the lowest states are too close to rank with confidence. The spins lie 8.3 Å or more apart and hardly couple, so they would be paramagnetic at all but the lowest temperatures.", "An order of the f orbitals strains the crystal by up to 0.8%, which is averaged out in the structure that is given."]}, "run_times": {"this_property": ["Our DFT code, r²SCAN+U single point with Bader charges (18 atoms, 54 k-points, spin-polarised): 54 s on 16 vCPUs (AMD EPYC)."]}}